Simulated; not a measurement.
{"formula": "Ca4P2Te", "space_group": "I-42d", "property": "surface energy and band edges", "of": {"face": "(1 1 0)", "termination": "half a plane of Ca, with P at 0.78 Å, Ca at 0.92 Å, Te at 1.55 Å, Ca at 2.19 Å, P at 2.33 Å, 2 Ca at 3.14 Å and P at 3.95 Å beneath it as cut"}, "method": {"name": "r²SCAN+rVV10 on a slab, with HSE06 for the band edges that are marked so", "program": "dft", "known_error": "In our tests on ten faces, ionisation energies were on average 0.4 eV off in HSE06 and 0.8 in r²SCAN, and up to 1.1 and 1.7 too low (MgO), and seven faces' affinities 0.3 and 0.4 eV off on average, and up to 0.9 and 1.2; the surface energy is untested."}, "notes": ["The band edges are the crystal's own, and leave out the face's states in the gap.", "The cut leaves half of one plane on each side, and a face that ends in a whole plane can have very different values.", "The cut breaks 14.2 Ca–P (2.84 to 3.27 Å) and 7.1 Ca–Te (3.07 Å) bonds per nm², for the two new faces together.", "The slab is bare and stoichiometric. A learned potential (PET-OMat) chose its cut and starting positions, from which r²SCAN+rVV10 relaxed it, with its middle held. A reconstruction may have been missed.", "The values leave out spin–orbit coupling.", "The remaining notes are on the crystal's structure and ground state.", "The gap in r²SCAN+rVV10 is typically 20 to 30% too narrow, by our tests."], "caution": "Some of these results are doubtful; see the notes after them.", "values": {"surface_energy_J_per_m2": 1.02, "ionisation_energy_eV": 3.23, "electron_affinity_eV": 1.24, "ionisation_energy_hse06_eV": 3.37, "electron_affinity_hse06_eV": 0.96, "gap_at_face_eV": 1.6, "empty_surface_states_below_conduction_bottom_eV": 0.4, "tensile_surface_stress_averaged_over_directions_N_per_m": 0.4, "outer_atoms_move_out_from_slab_middle_A": {"Ca": -0.16}}, "structure": {"cell": {"a": 8.96, "c": 8.887}, "sites": [["Ca", "16e", 0.0725, 0.1725, 0.3199], ["P", "8d", 0.3721, 0.25, 0.125], ["Te", "4a", 0, 0, 0]], "relaxed_in": "r²SCAN+rVV10", "starting_structure": "a guess, made by putting other elements into another crystal's structure, and relaxing or resizing it with learned potentials", "slab": {"atoms": 42, "thickness_A": 19.0, "surface_cell": {"a": 7.74, "b": 7.74, "gamma": 109.9}}}, "ground_state": {"method": "r²SCAN+rVV10", "program": "dft", "energy_above_hull_meV_per_atom": 0, "magnetic_order": "none"}, "notes_on_the_results": {"notes": ["Relaxing moves Ca atoms by up to 1.0 Å, so the values are of a face that has rearranged, and may no longer end as it was cut.", "Another cut of this face gives 0.92 J/m², as the mean of its two sides.", "Another cut of this face, which the learned potential puts about as low or lower, wasn't calculated to the end or failed a check."]}, "run_times": {"this_property": ["The learned potential PET-OMat, first guess at the structure, which DFT may not use (14 atoms): 8 s on 4 vCPUs (AMD EPYC).", "The learned potential PET-OMat, screening and relaxations of candidate slabs, 4 runs (at most 128 atoms): from 41 s (1 face) to 4.6 min (12 faces) on 16 vCPUs (AMD EPYC), summing to 7.6 min.", "r²SCAN+rVV10 single point, 28 runs: from 15 s (14 atoms, 66 k-points) to 12 min (112 atoms, 21 k-points, cell with vacuum) on 16 vCPUs, summing to 71 min.", "r²SCAN+rVV10 single point, 5 runs: from 13 s (14 atoms, 54 k-points) to 62 s (28 atoms, 24 k-points) on 4 vCPUs (Intel Xeon), summing to 2.7 min.", "r²SCAN+rVV10 relaxation in a fixed cell, 8 runs (cell with vacuum): from 27 s (28 atoms, 9 k-points, 4 steps) to 4.0 min (84 atoms, 6 k-points, 6 steps) on 16 vCPUs (Intel Xeon), summing to 15 min.", "r²SCAN+rVV10 single point with band energies, 4 runs (cell with vacuum): from 2.1 min (42 atoms, 9 k-points, bands at 20 k-points) to 7.6 min (84 atoms, 8 k-points, bands at 17 k-points) on 16 vCPUs (Intel Xeon), summing to 21 min.", "r²SCAN+rVV10 single point with band energies (14 atoms, 3×3×3 k-mesh, bands at 1 k-point): 12 s on 4 vCPUs (Intel Xeon).", "HSE06 single point with band energies (14 atoms, 3×3×3 k-mesh, bands at 1 k-point): 32 s on 16 vCPUs (Intel Xeon).", "HSE06 single point, 3 runs (cell with vacuum): from 56 s (28 atoms, 4 k-points) to 2.8 min (56 atoms, 2 k-points) on 16 vCPUs (Intel Xeon), summing to 5.3 min.", "Together these used 32 vCPU-hours.", "These runs were for 7 cuts of its faces together."]}}